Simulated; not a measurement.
{"formula": "VPdCu", "space_group": "P4/nmm", "property": "Bader charges", "method": {"name": "r²SCAN, with Bader's analysis of the density", "program": "our DFT code", "known_error": "In our tests on over 100 crystals, our DFT code's and VASP's mean charges of an element differed by 0.01 e in the median, and by about 0.3 e at most, in perchlorates, where our DFT code's match a calculation with all the electrons."}, "notes": ["A Bader charge is not an oxidation state: in a salt it's usually smaller, and in an alloy it also counts how the atoms share the space.", "Our own script averages the atoms' charges, and gives any maximum of the density on a bond between two like atoms of a non-metal or metalloid to those atoms.", "Electrons between the atoms, as in an electride, count as an atom's unless the density has a maximum there.", "The remaining notes are on the crystal's structure and ground state.", "r²SCAN can give a metal moments that are too large, or that the real one lacks, and can choose the wrong order."], "caution": "The crystal's structure or ground state is in some doubt; see the notes after the results.", "structure": {"origin_choice": 2, "cell": {"a": 3.008, "c": 8.812}, "sites": [["V", "2c", 0.25, 0.25, 0.0821], ["Pd", "2c", 0.25, 0.25, 0.7462], ["Cu", "2c", 0.25, 0.25, 0.4312]], "relaxed_in": "r²SCAN", "starting_structure": "a calculated one from the Alexandria database"}, "values": {"mean_charges_e": {"V": 0.64, "Pd": -0.73, "Cu": 0.08}, "mean_basin_volumes_Å3": {"V": 11.3, "Pd": 17.0, "Cu": 11.6}}, "ground_state": {"method": "r²SCAN", "program": "our DFT code", "energy_above_hull_meV_per_atom": 43, "magnetic_order": "ferromagnetic", "kind_of_order_is_decided_in_this_method": false}, "notes_on_the_results": {"notes": ["The remaining notes are on the crystal's structure and ground state.", "The magnetic order is undecided, since the lowest states are too close to rank with confidence."]}, "run_times": {"this_property": ["Our DFT code, r²SCAN single point with Bader charges (6 atoms, 1,024 k-points, spin-polarised): 65 s on 4 vCPUs (AMD EPYC)."]}}